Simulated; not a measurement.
{"formula": "Zr4V2Zn3C3", "space_group": "C2/c", "property": "plasma frequency and Fermi velocity", "method": {"name": "r²SCAN", "program": "The DFT code and BoltzTraP2 26.3.1", "known_error": "In our tests on 28 metals, its plasma frequencies missed the measured ones by 13% in the median and were mostly too high, most of all in the magnets Fe and FeSn, at 1.7 and 2.6 times the measured."}, "notes": ["BoltzTraP2 interpolated the bands from 1214 irreducible k-points. The sums over the Fermi surface are at 300 K, without spin–orbit coupling. The plasma frequency is Drude's, unscreened. All electrons are taken to have one mean free path λ, which isn't calculated. Correlations that make electrons heavier are left out."], "values": {"plasma_frequency_eV": 2.35, "rms_fermi_velocity_1e5_m_per_s": 2.58, "resistivity_times_mean_free_path_1e-16_ohm_m2": 24.4, "lowest_plasma_frequency_eV": 1.72, "highest_plasma_frequency_eV": 2.76, "resistivity_times_mean_free_path_along_best_axis_1e-16_ohm_m2": 17.7, "resistivity_times_mean_free_path_along_worst_axis_1e-16_ohm_m2": 42.1}, "structure": {"cell": {"a": 9.603, "b": 5.543, "c": 13.792, "beta": 103.9}, "sites": [["Zr", "8f", 0.1184, 0.0758, 0.0998], ["Zr", "8f", 0.2116, 0.0866, 0.4003], ["V", "8f", 0.0629, 0.4129, 0.9296], ["Zn", "4e", 0, 0.8408, 0.25], ["Zn", "8f", 0.1288, 0.4536, 0.2481], ["C", "4c", 0.25, 0.25, 0], ["C", "8f", 0.0791, 0.2627, 0.5]], "relaxed_in": "r²SCAN", "starting_structure": "a calculated one from the Open Quantum Materials Database"}, "ground_state": {"method": "r²SCAN", "program": "dft", "energy_above_hull_meV_per_atom": 80, "magnetic_order": "none"}, "notes_on_the_results": {"notes": ["The plasma frequency is 2.76 eV at 5° from a, 2.45 along b and 1.72 at 5° from the normal to the ab plane, with a root mean square of 2.35. On their own k-mesh, these sums have 0.47 states per eV and atom at the Fermi level.", "The resistivity times λ is 17.7 × 10⁻¹⁶ Ω m² at 5° from a, 23.4 along b and 42.1 at 5° from the normal to the ab plane, with a harmonic mean of 24.4."]}, "run_times": {"this_property": ["r²SCAN single point with band energies, 8 runs (24 atoms, 144 k-points): from 33 s (bands at 70 k-points) to 2.3 min (bands at 468 k-points) on 16 vCPUs, summing to 13 min.", "BoltzTraP2, band interpolation and Boltzmann transport, 4 runs (24 atoms, 8 bands): from 2 s (70 irreducible k-points) to 7 s (1,214 irreducible k-points) on 4 vCPUs (AMD EPYC), summing to 16 s.", "Together these used 3.5 vCPU-hours."]}}